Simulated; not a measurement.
{"formula": "C14H13AgF6N5P", "space_group": "P-1", "property": "effective masses", "method": {"name": "r²SCAN+rVV10 without spin–orbit coupling or phonons, as the bare bands' conductivity masses, averaged over each edge's carriers at 300 K", "program": "The DFT code and BoltzTraP2 26.3.1"}, "notes": ["A carrier's mass is the harmonic mean over directions.", "The distance to the next band is the least at one k-point, among the states within 0.1 eV of the edge.", "A density-of-states mass gives the effective density of states at 300 K, and can lie under the conductivity mass where a band isn't parabolic.", "Values are capped at 50 mₑ. A heavier mass is only rough, and the interpolation's noise can make it far too light.", "Coordinates of k are in the reciprocal axes of the conventional cell.", "The remaining notes are on the crystal's structure and ground state.", "r²SCAN+rVV10 puts Cu's and Ag's filled d levels too high, so such a compound's gap is typically 0.6 to 1.1 eV too narrow, and can close."], "caution": "Some of these results are doubtful; see the notes after them.", "values": {"electron_mass_mₑ": 4.2, "electron_masses_by_direction_mₑ": {"at 10° from c": 1.7, "at 15° from the normal to the bc plane": 9.0, "at 6° from the normal to the ac plane": 38}, "electron_mass_within_layers_mₑ": 2.9, "electron_density_of_states_mass_mₑ": 4.9, "effective_density_of_conduction_states_at_300_K_per_cm3": 2.7e+20, "conduction_bottom_at": "Γ", "distance_to_the_next_conduction_band_eV": 0.02, "hole_mass_mₑ": 23, "hole_masses_by_direction_mₑ": {"along [101]": 13, "at 23° from [10−1]": 19, "normal to the ac plane": "over 50"}, "hole_mass_within_layers_mₑ": 16, "hole_density_of_states_mass_mₑ": 9.0, "effective_density_of_valence_states_at_300_K_per_cm3": 6.7e+20, "valence_top_at": "zone-boundary point k = (0, 0, 0.5)", "distance_to_the_next_valence_band_eV": 0.09}, "structure": {"cell": {"a": 7.744, "b": 10.187, "c": 11.397, "alpha": 75.28, "beta": 70.71, "gamma": 80.02}, "sites": [["Ag", "2i", 0.1849, 0.4195, 0.5037], ["C", "2i", 0.0474, 0.3452, 0.0844], ["C", "2i", 0.0915, 0.2761, 0.2005], ["C", "2i", 0.1089, 0.1341, 0.2365], ["C", "2i", 0.1152, 0.3504, 0.2805], ["C", "2i", 0.1443, 0.0732, 0.3507], ["C", "2i", 0.1619, 0.1546, 0.4258], ["C", "2i", 0.1656, 0.7245, 0.2247], ["C", "2i", 0.2106, 0.8102, 0.0992], ["C", "2i", 0.3173, 0.6693, 0.5397], ["C", "2i", 0.3343, 0.4802, 0.6986], ["C", "2i", 0.3793, 0.7492, 0.5966], ["C", "2i", 0.3994, 0.5527, 0.7613], ["C", "2i", 0.4191, 0.6913, 0.7097], ["C", "2i", 0.4387, 0.4806, 0.8782], ["P", "2i", 0.3561, 0.0646, 0.7859], ["N", "2i", 0.022, 0.4763, 0.0561], ["N", "2i", 0.1303, 0.6554, 0.3254], ["N", "2i", 0.1483, 0.2916, 0.3905], ["N", "2i", 0.2926, 0.5372, 0.5908], ["N", "2i", 0.4853, 0.5435, 0.946], ["H", "2i", 0.0347, 0.2834, 0.0227], ["H", "2i", 0.0945, 0.0736, 0.1753], ["H", "2i", 0.0862, 0.8687, 0.0816], ["H", "2i", 0.106, 0.4605, 0.2546], ["H", "2i", 0.162, 0.9634, 0.3806], ["H", "2i", 0.1908, 0.1116, 0.5156], ["H", "2i", 0.2739, 0.7475, 0.0282], ["H", "2i", 0.2854, 0.7104, 0.451], ["H", "2i", 0.3088, 0.8797, 0.0905], ["H", "2i", 0.314, 0.3734, 0.7368], ["H", "2i", 0.397, 0.8552, 0.5519], ["H", "2i", 0.4255, 0.3709, 0.908], ["H", "2i", 0.4656, 0.7512, 0.7576], ["F", "2i", 0.1975, 0.9626, 0.828], ["F", "2i", 0.2318, 0.1815, 0.7139], ["F", "2i", 0.259, 0.122, 0.9151], ["F", "2i", 0.4512, 0.01, 0.6555], ["F", "2i", 0.4792, 0.9489, 0.8568], ["F", "2i", 0.4862, 0.8321, 0.2563]], "relaxed_in": "r²SCAN+rVV10", "starting_structure": "a measured one from the Crystallography Open Database"}, "ground_state": {"method": "r²SCAN+rVV10", "program": "dft", "energy_above_hull_meV_per_atom": 258, "magnetic_order": "none"}, "notes_on_the_results": {"notes": ["Holes, whose edge lies at the zone-boundary point k = (0, 0, 0.5): 13.0 mₑ along [101], 19.1 at 23° from [10−1] and 1100 normal to the ac plane, with a harmonic mean of 23.0. Within the layers the mass runs from 13.0 mₑ along [101] to 19.1 at 23° from [10−1], with a harmonic mean of 15.5. Their density-of-states mass, with all bands and valleys, is 8.96 mₑ. At the edge's own wavevector, the next band lies 0.20 eV lower. Among the states within 0.1 eV of the edge, that vertical distance falls to about 0.09 eV."], "on_the_method": {"known_error": "We have no test on bands as narrow as its electrons' and holes', whose masses depend strongly on the functional, and whose real carriers often hop as small polarons."}}, "run_times": {"this_property": ["r²SCAN+rVV10 single point with band energies, 5 runs (80 atoms, 12 k-points): from 24 s (bands at 37 k-points) to 2.0 min (bands at 320 k-points) on 16 vCPUs (AMD EPYC), summing to 6.8 min.", "BoltzTraP2, band interpolation and Boltzmann transport (80 atoms, 5 bands, 538 irreducible k-points): 3 s on 4 vCPUs (Intel Xeon).", "Together these used 1.8 vCPU-hours."]}}